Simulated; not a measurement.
{"formula": "Ru2MnSi", "space_group": "P4/mmm", "property": "magnetic ground state among collinear orders", "method": {"name": "r²SCAN", "program": "dft", "known_error": "On metals of V to Ni other than oxides and halides in our tests, it told rightly whether a magnet has a net moment or is an antiferromagnet in 82 of 96, made strong magnets' net moments 14% too large on average, and gave moments to 13 of 22 that have no magnetic order. Its competing phases and elements may have used any of our builds. Put on one zero, their energies agreed within 0.13 meV per atom in nine of ten, but about one magnetic run in fifty ended in another state."}, "notes": ["The moments are spins alone, and a site's is that within a sphere whose radius is about 0.4 of its atom's shortest bond.", "The polarisation is averaged over about 0.1 eV.", "Moments that are too large can reverse the polarisation's sign, as they do in iron.", "In our tests r²SCAN made most magnetic metals' net moments too large, a few by over half. A weak moment can be several times too large, and even a large one may not be real."], "caution": "Some of these results are doubtful; see the notes after them.", "values": {"magnetic_order": "ferromagnetic", "kind_of_order_is_decided_in_this_method": true, "net_moment_μB_per_formula_unit": 3.04, "magnetisation_T": 0.7, "site_moments_μB": {"Ru": -0.09, "Mn": 3.24}, "spin_polarisation_at_fermi_level_percent": 67, "list_of_orders": [{"order": "parallel spins", "energy_meV_per_magnetic_atom": 0}, {"order": "spins opposed in none of the Mn–Mn pairs at 2.96 Å and 1/4 at 4.15 Å", "energy_meV_per_magnetic_atom": 14.4}, {"order": "spins opposed in half of the Mn–Mn pairs at 2.96 Å and half at 4.15 Å", "energy_meV_per_magnetic_atom": 41}, {"order": "spins opposed in all of the Mn–Mn pairs at 2.96 Å and all at 4.15 Å", "energy_meV_per_magnetic_atom": 50}]}, "structure": {"cell": {"a": 4.147, "c": 2.957}, "sites": [["Ru", "2e", 0, 0.5, 0.5], ["Mn", "1a", 0, 0, 0], ["Si", "1c", 0.5, 0.5, 0]], "relaxed_in": "r²SCAN", "starting_structure": "a calculated one from the Open Quantum Materials Database"}, "ground_state": {"method": "r²SCAN", "program": "dft", "energy_above_hull_meV_per_atom": 43}, "notes_on_the_results": {"notes": ["By their coarse meshes of k-points, the list's energies can be several meV off.", "The crystal lies 43 meV per atom above another structure of this formula, one from the Materials Project in space group Fm-3m.", "This is the lowest state found from ten collinear starts. The list's distances and energies, per Mn, are from rougher runs with fewer k-points, on the structure relaxed from parallel spins. With the two compared states relaxed and with the full k-points, the best other state lies 13.3 meV per Mn higher. The best other state turns over less often than the simplest orders do, as with two layers up and two down, or unevenly, as with one spin in four. Against parallel spins, the lowest of the simplest lies at +46 meV per Mn with the full k-points. The list leaves out further states, from +56 up."]}}